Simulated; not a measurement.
{"formula": "Na5V7O14", "space_group": "P1", "property": "electric field gradients and quadrupole couplings", "method": {"name": "r²SCAN+U (U = 1 eV on V)", "program": "dft", "known_error": "In our tests on 74 crystals, none a known magnet or with a U, 83 quadrupole couplings lay typically 10% from the measured ones, but small ones can be far off, and in four salts with nearly degenerate d orbitals Fe's Mössbauer splittings were mostly 1.6 to 3 times too large."}, "notes": ["The gradients are for atoms at rest. Vzz is the tensor's principal value of largest size. A coupling is the size of eQVzz/h, for the isotope's tabulated quadrupole moment Q (Stone, IAEA, INDC(NDS)-0833, 2021). A site's number counts its element's sites in the structure's order.", "The gradients are those of the magnetic state, whose order, uneven filling of the orbitals or slight distortion can give a site a gradient or an asymmetry that the structure's symmetry forbids. Where it makes a site's atoms differ, the largest is given. An NQR line leaves out the hyperfine field of that order, which would split it.", "The remaining notes are on the crystal's structure and ground state.", "In our tests on oxides, the gap in r²SCAN with a U missed measured ones by 0.5 eV on average, and was about as often too wide as too narrow.", "r²SCAN+U can choose the wrong magnetic order, or give one to a crystal that really has none.", "With a U, an order of the d orbitals can distort a crystal far more than it really does."], "caution": "Some of these results are doubtful; see the notes after them.", "structure": {"cell": {"a": 5.188, "b": 7.021, "c": 8.147, "alpha": 92.59, "beta": 100.5, "gamma": 95.83}, "sites": [["Na", "1a", 0, 0, 0], ["Na", "1a", 0.143, 0.3088, 0.3064], ["Na", "1a", 0.2917, 0.5875, 0.5855], ["Na", "1a", 0.5675, 0.1548, 0.1521], ["Na", "1a", 0.8459, 0.7193, 0.7183], ["V", "1a", 0.0713, 0.1526, 0.6526], ["V", "1a", 0.2099, 0.4459, 0.9394], ["V", "1a", 0.3611, 0.7245, 0.2191], ["V", "1a", 0.4987, 0.0123, 0.5102], ["V", "1a", 0.64, 0.2936, 0.7952], ["V", "1a", 0.7783, 0.5796, 0.0812], ["V", "1a", 0.9228, 0.872, 0.3714], ["O", "1a", 0.0345, 0.6284, 0.3048], ["O", "1a", 0.104, 0.6852, 0.9866], ["O", "1a", 0.1628, 0.8945, 0.5888], ["O", "1a", 0.2525, 0.9823, 0.2831], ["O", "1a", 0.3128, 0.198, 0.8867], ["O", "1a", 0.386, 0.2632, 0.5709], ["O", "1a", 0.4451, 0.4671, 0.162], ["O", "1a", 0.5362, 0.5481, 0.8596], ["O", "1a", 0.6089, 0.7607, 0.451], ["O", "1a", 0.6828, 0.8366, 0.1446], ["O", "1a", 0.7477, 0.0424, 0.7301], ["O", "1a", 0.8311, 0.1151, 0.4138], ["O", "1a", 0.8933, 0.3255, 0.0277], ["O", "1a", 0.9706, 0.408, 0.7181]], "relaxed_in": "r²SCAN+U (U = 1 eV on V)", "starting_structure": "a calculated one from the Materials Project"}, "values": {"sites": {"Na1": {"Vzz_1e21_V_per_m2": -1.13, "asymmetry": 0.3, "Vzz_axis": "at 40° to its shortest bond (to O)", "isotope": "23Na", "quadrupole_coupling_size_MHz": 2.85, "highest_NQR_line_MHz": 1.44}, "Na2": {"Vzz_1e21_V_per_m2": -1.23, "asymmetry": 0.63, "Vzz_axis": "at 39° to its shortest bond (to O)", "isotope": "23Na", "quadrupole_coupling_size_MHz": 3.09, "highest_NQR_line_MHz": 1.64}, "Na3": {"Vzz_1e21_V_per_m2": -1.28, "asymmetry": 0.32, "Vzz_axis": "at 31° to its shortest bond (to O)", "isotope": "23Na", "quadrupole_coupling_size_MHz": 3.22, "highest_NQR_line_MHz": 1.63}, "Na4": {"Vzz_1e21_V_per_m2": -1.12, "asymmetry": 0.28, "Vzz_axis": "at 41° to its shortest bond (to O)", "isotope": "23Na", "quadrupole_coupling_size_MHz": 2.82, "highest_NQR_line_MHz": 1.43}, "Na5": {"Vzz_1e21_V_per_m2": -1.22, "asymmetry": 0.03, "Vzz_axis": "at 39° to its shortest bond (to O)", "isotope": "23Na", "quadrupole_coupling_size_MHz": 3.08, "highest_NQR_line_MHz": 1.54}, "V1": {"Vzz_1e21_V_per_m2": -5.0, "asymmetry": 0.71, "isotope": "51V", "quadrupole_coupling_size_MHz": 6.28, "highest_NQR_line_MHz": 1.27}, "V2": {"Vzz_1e21_V_per_m2": 4.67, "asymmetry": 0.78, "isotope": "51V", "quadrupole_coupling_size_MHz": 5.87, "highest_NQR_line_MHz": 1.18}, "V3": {"Vzz_1e21_V_per_m2": -5.67, "asymmetry": 0.25, "isotope": "51V", "quadrupole_coupling_size_MHz": 7.13, "highest_NQR_line_MHz": 1.52}, "V4": {"Vzz_1e21_V_per_m2": -5.73, "asymmetry": 0.43, "isotope": "51V", "quadrupole_coupling_size_MHz": 7.2, "highest_NQR_line_MHz": 1.51}, "V5": {"Vzz_1e21_V_per_m2": 7.32, "asymmetry": 0.46, "isotope": "51V", "quadrupole_coupling_size_MHz": 9.21, "highest_NQR_line_MHz": 1.93}, "V6": {"Vzz_1e21_V_per_m2": -6.93, "asymmetry": 0.49, "isotope": "51V", "quadrupole_coupling_size_MHz": 8.71, "highest_NQR_line_MHz": 1.82}, "V7": {"Vzz_1e21_V_per_m2": 4.99, "asymmetry": 0.4, "isotope": "51V", "quadrupole_coupling_size_MHz": 6.28, "highest_NQR_line_MHz": 1.32}, "O1": {"Vzz_1e21_V_per_m2": -1.11, "asymmetry": 0.04, "isotope": "17O", "quadrupole_coupling_size_MHz": 0.684, "highest_NQR_line_MHz": 0.205}, "O2": {"Vzz_1e21_V_per_m2": -1.62, "asymmetry": 0.51, "isotope": "17O", "quadrupole_coupling_size_MHz": 1.0, "highest_NQR_line_MHz": 0.288}, "O3": {"Vzz_1e21_V_per_m2": -1.51, "asymmetry": 0.9, "isotope": "17O", "quadrupole_coupling_size_MHz": 0.937, "highest_NQR_line_MHz": 0.252}, "O4": {"Vzz_1e21_V_per_m2": -1.33, "asymmetry": 0.4, "isotope": "17O", "quadrupole_coupling_size_MHz": 0.824, "highest_NQR_line_MHz": 0.24}, "O5": {"Vzz_1e21_V_per_m2": -0.87, "asymmetry": 0.61, "isotope": "17O", "quadrupole_coupling_size_MHz": 0.538, "highest_NQR_line_MHz": 0.152}, "O6": {"Vzz_1e21_V_per_m2": -1.55, "asymmetry": 0.51, "isotope": "17O", "quadrupole_coupling_size_MHz": 0.958, "highest_NQR_line_MHz": 0.275}, "O7": {"Vzz_1e21_V_per_m2": -1.47, "asymmetry": 0.47, "isotope": "17O", "quadrupole_coupling_size_MHz": 0.911, "highest_NQR_line_MHz": 0.263}, "O8": {"Vzz_1e21_V_per_m2": -0.71, "asymmetry": 0.74, "isotope": "17O", "quadrupole_coupling_size_MHz": 0.442, "highest_NQR_line_MHz": 0.122}, "O9": {"Vzz_1e21_V_per_m2": 1.14, "asymmetry": 0.82, "isotope": "17O", "quadrupole_coupling_size_MHz": 0.706, "highest_NQR_line_MHz": 0.192}, "O10": {"Vzz_1e21_V_per_m2": -1.52, "asymmetry": 0.61, "isotope": "17O", "quadrupole_coupling_size_MHz": 0.943, "highest_NQR_line_MHz": 0.266}, "O11": {"Vzz_1e21_V_per_m2": 1.18, "asymmetry": 0.32, "isotope": "17O", "quadrupole_coupling_size_MHz": 0.729, "highest_NQR_line_MHz": 0.215}, "O12": {"Vzz_1e21_V_per_m2": -2.01, "asymmetry": 0.13, "isotope": "17O", "quadrupole_coupling_size_MHz": 1.24, "highest_NQR_line_MHz": 0.372}, "O13": {"Vzz_1e21_V_per_m2": 0.31, "asymmetry": 0.83, "isotope": "17O", "quadrupole_coupling_size_MHz": 0.19, "highest_NQR_line_MHz": 0.052}, "O14": {"Vzz_1e21_V_per_m2": -1.14, "asymmetry": 0.67, "isotope": "17O", "quadrupole_coupling_size_MHz": 0.704, "highest_NQR_line_MHz": 0.197}}}, "ground_state": {"method": "r²SCAN+U", "program": "dft", "energy_above_hull_meV_per_atom": 17, "magnetic_order": "ferromagnetic", "kind_of_order_is_decided_in_this_method": false}, "notes_on_the_results": {"notes": ["Where the asymmetry is near 1, Vzz's sign and axis say little.", "The remaining notes are on the crystal's structure and ground state.", "The crystal's relaxation began in space group P-1 with 26 atoms in the primitive cell, and didn't keep that symmetry.", "The magnetic order is undecided, since the lowest states are too close to rank with confidence.", "The gap depends on the order: in r²SCAN+U and on the same k-points, another state, with opposed spins and no net moment, has a gap that is 0.18 eV wider.", "The electrons with a U may settle in several states, and this is the lowest that a search found in this cell."]}, "run_times": {"this_property": ["r²SCAN+U single point with electric field gradients (26 atoms, 160 k-points, spin-polarised): 2.3 min on 16 vCPUs (Intel Xeon)."]}}